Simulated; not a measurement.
{"property": "binding energies and charge levels of a defect pair", "host": "4H-SiC", "formula": "SiC", "space_group": "P6_3mc", "defect": "S on a site of C next to vanadium (V, which isn't a vacancy) on a site of Si", "symbol": "S_C–V_Si", "method": "The defects' values and the gaps are calculated by DFT, and not measured. The main ones are the hybrid HSE06's, with r²SCAN's beside them where those were obtained. The program is the DFT code, a plane-wave PAW code, at 420 eV, with one mean-value k-point in each supercell. In every functional the cell is held at r²SCAN's lattice, and the host's sites and the distances between them are r²SCAN's. At each charge r²SCAN relaxed many starts in the small cell (sites, bonds made or broken, spins and random moves), and the best of those in the main cell. HSE06 then relaxed the best few at the charges that might be stable, with further starts where a carrier might settle on one atom. In the main cell the lowest states' energies add r²SCAN's change from that k-point to a 2×2×2 mesh. Charged cells have Kumagai and Oba's correction (Phys. Rev. B 89, 195205), by our own code, with the static permittivity. Band edges are the perfect crystal's in the same functional, a hybrid's from a coarse mesh plus r²SCAN's change to a fine one, and they aren't shifted to the measured gap. As a check of the size, r²SCAN's lowest structures were relaxed again in the large cell. There is no spin–orbit coupling, dispersion term or vibrational energy. Each run's spin is collinear and fixed. Open shells with no net spin were tried only on dangling bonds in a covalent crystal, or where some moments had turned over by themselves. Holes on separate anions were mostly tried only with parallel spins, so their net spin is undecided.", "known_error": "Against 60 measured levels of pairs, most of them in Si and none a deep one in an oxide, this method's HSE06 missed by 0.09 eV on average and by at most 0.42, so close levels or spins may be in the wrong order, and 14 of the 60 came out metastable or at or beyond a band's edge. Against 18 measured binding energies HSE06 missed by 0.21 eV on average and by at most 0.74, nearly always binding too strongly. Other functionals' values weren't checked against measurements. Levels in wide-gap oxides and nitrides are probably less sure, since they move with the share of exact exchange. The large cell moved about 95% of r²SCAN's levels and bindings by 0.09 eV or less, though it tends to move a layered host's further. Searching 61 defects again, with three times the random moves, found a lower state in HSE06 for 5 of them, by 0.2 to 0.5 eV, and at 7 of 183 stable charges.", "definitions": "The two parts are nearest neighbours of their kinds of site, and an interstitial lies beside its partner or on an atom beside it. A binding energy is the separate parts' energy less the pair's, so it's positive where they attract. At a fixed charge the parts share it in the cheapest way that their counted states allow, which may leave a hole (h⁺) or an electron (e⁻) to the crystal. At a given Fermi level each has its own stable charge, and electrons come and go at that level. A neutral defect is the lowest of its neutral state and its charged ones with their carriers given to the crystal, at the band's edge or self-trapped. Each charge has the lowest sites, shape and spin that were found for it, so a level may join states on unlike sites. Levels are thermodynamic. Stable charges, structures and unlabelled values are HSE06's. A level at or just beyond an edge is of a localised state, and may lie inside the real gap, above all where HSE06's is too narrow. Another functional's values are for the same charges, from its own valence band, and may lie outside its own gap. They're left out where no such state was obtained in it, or its lowest isn't counted. A state isn't counted if a carrier has over 30% of its weight spread on the far half of the atoms, so shallow, hydrogen-like levels are missing, and such a donor or acceptor shows as charged across the gap. Nor is one in which the host breaks down at an extreme charge, by joining its anions with more holes than the parts bring or by further atoms leaving their sites, though most that have a milder charge's shape do count, as do most pairs with v_O at +2. Such states weren't searched in full. A state's energy is its cell's less the perfect cell's, with its electrons exchanged at the valence band's top and no reservoir for its atoms. Its nearest atoms are in Å from its middle. An atom's moment is the spin in its share of the cell, which can be a neighbour's dangling bond's. A small v is a vacancy.", "notes_with_values_in_HSE06_unless_they_name_another_method": [], "band_gap_eV": {"HSE06": 3.14, "r2SCAN": 2.6}, "binding_energies": {"at_fixed_charge": [{"reaction": "S_C(+2) + V_Si(+1) → S_C–V_Si(+3)", "binding_eV": {"HSE06": 0.02, "r2SCAN": 0.04, "r2SCAN_in_the_large_cell": 0.05}}, {"reaction": "S_C(+2) + V_Si(0) → S_C–V_Si(+2)", "binding_eV": {"HSE06": 0.89, "r2SCAN": 0.93, "r2SCAN_in_the_large_cell": 0.93}}, {"reaction": "S_C(+2) + V_Si(-1) → S_C–V_Si(+1)", "binding_eV": {"HSE06": 1.9, "r2SCAN": 1.98, "r2SCAN_in_the_large_cell": 1.97}}, {"reaction": "S_C(+1) + V_Si(-1) → S_C–V_Si(0)", "binding_eV": {"HSE06": 1.68, "r2SCAN": 1.62, "r2SCAN_in_the_large_cell": 1.65}}], "by_fermi_level_in_HSE06": [{"fermi_level": "the valence band's top", "reaction": "S_C(+2) + V_Si(+1) → S_C–V_Si(+3)", "binding_eV": {"HSE06": 0.02}}, {"fermi_level": "mid-gap", "reaction": "S_C(+2) + V_Si(0) + e⁻ → S_C–V_Si(+1)", "binding_eV": {"HSE06": 1.51}}, {"fermi_level": "the conduction band's bottom", "reaction": "S_C(0) + V_Si(-1) → S_C–V_Si(0) + e⁻", "binding_eV": {"HSE06": 1.31}}], "between_neutral_defects_in_HSE06": {"binding_eV": {"HSE06": 2.48}, "with_their_carriers_in_the_crystal": []}, "further_apart_in_r2SCAN": {"charge": 3, "about": "Some pairings beyond nearest neighbours, on the nearest pair's kinds of site, each relaxed once at its spin, with no search. A negative energy means that it's bound more strongly.", "pairings": [{"sites_apart_Å": 3.15, "energy_above_the_nearest_pair_eV": {"r2SCAN": 0.81}}, {"sites_apart_Å": 3.61, "energy_above_the_nearest_pair_eV": {"r2SCAN": 0.76}}, {"sites_apart_Å": 4.4, "energy_above_the_nearest_pair_eV": {"r2SCAN": 0.66}}]}}, "stable_charges_in_HSE06": [3, 2, 1, 0], "charge_transition_levels": [{"transition": "(+3/+2)", "above_valence_band_eV": {"HSE06": 0.21, "r2SCAN": 0.11, "r2SCAN_in_the_large_cell": 0.1}, "below_conduction_band_in_HSE06_eV": 2.93}, {"transition": "(+2/+1)", "above_valence_band_eV": {"HSE06": 0.95, "r2SCAN": 0.72, "r2SCAN_in_the_large_cell": 0.72}, "below_conduction_band_in_HSE06_eV": 2.19}, {"transition": "(+1/0)", "above_valence_band_eV": {"HSE06": 2.8, "r2SCAN": 2.44, "r2SCAN_in_the_large_cell": 2.4}, "below_conduction_band_in_HSE06_eV": 0.34}], "parts_alone": {"S_C": {"stable_charges_in_HSE06": [2, 1, 0], "charge_transition_levels": [{"transition": "(+2/+1)", "above_valence_band_eV": {"HSE06": 2.57, "r2SCAN": 2.08, "r2SCAN_in_the_large_cell": 2.08}, "below_conduction_band_in_HSE06_eV": 0.57}, {"transition": "(+1/0)", "above_valence_band_eV": {"HSE06": 2.77, "r2SCAN": 2.35, "r2SCAN_in_the_large_cell": 2.34}, "below_conduction_band_in_HSE06_eV": 0.37}]}, "V_Si": {"stable_charges_in_HSE06": [1, 0, -1], "charge_transition_levels": [{"transition": "(+1/0)", "above_valence_band_eV": {"HSE06": 1.08, "r2SCAN": 0.99, "r2SCAN_in_the_large_cell": 0.99}, "below_conduction_band_in_HSE06_eV": 2.06}, {"transition": "(0/-1)", "above_valence_band_eV": {"HSE06": 1.96, "r2SCAN": 1.76, "r2SCAN_in_the_large_cell": 1.76}, "below_conduction_band_in_HSE06_eV": 1.18}]}}, "states": [{"method": "HSE06, with r²SCAN's change to the finer mesh in its energy", "charge": 3, "stable_for_fermi_levels_eV": [0.0, 0.21], "net_spin_μB": 0, "structure": "One S lies on a 4-fold site of C, with 3 Si at 2.20 Å and 1 V at 2.47 Å. One V lies 0.82 Å from a 4-fold site of Si, with 4 C at 1.89 to 2.18 Å, 1 S at 2.47 Å and 3 Si at 2.58 Å. Those two atoms are 2.47 Å apart.", "energy_eV": {"HSE06": -2926.636}, "of_which_Kumagai_Oba_correction_eV": 1.778, "nearest_atoms": ["S 0.00 0.00 1.24", "V 0.00 0.00 -1.24", "C -1.63 0.94 -1.07", "C 0.00 -1.88 -1.07", "C 1.63 0.94 -1.07", "C 0.00 0.00 -3.41", "Si 0.00 2.00 2.16", "Si 1.73 -1.00 2.16", "Si -1.73 -1.00 2.16", "Si 0.00 -1.89 -2.99", "Si -1.64 0.94 -2.99", "Si 1.64 0.95 -2.99"]}, {"method": "HSE06, with r²SCAN's change to the finer mesh in its energy", "charge": 2, "stable_for_fermi_levels_eV": [0.21, 0.95], "net_spin_μB": 1, "structure": "One S lies on a 4-fold site of C, with 3 Si at 2.19 to 2.20 Å and 1 V at 2.38 Å. One V lies 0.69 Å from a 4-fold site of Si, with 4 C at 1.88 to 2.33 Å, 1 S at 2.38 Å and 1 Si at 2.61 Å. Those two atoms are 2.38 Å apart. Its largest moments, in μB, are 0.97 on V.", "energy_eV": {"HSE06": -2926.427}, "of_which_Kumagai_Oba_correction_eV": 0.884, "nearest_atoms": ["S 0.00 0.03 1.19", "V 0.00 -0.03 -1.19", "C 0.00 -1.91 -1.16", "C -1.66 0.99 -1.18", "C 1.67 1.00 -1.18", "Si 1.74 -0.97 2.08", "Si -1.74 -0.97 2.07", "Si 0.00 2.04 2.07", "C 0.00 0.04 -3.52", "Si 0.00 -1.84 -3.07"]}, {"method": "HSE06, with r²SCAN's change to the finer mesh in its energy", "charge": 1, "stable_for_fermi_levels_eV": [0.95, 2.8], "net_spin_μB": 2, "structure": "One S lies on a 4-fold site of C, with 3 Si at 2.18 Å and 1 V at 2.31 Å. One V lies 0.56 Å from a 4-fold site of Si, with 4 C at 1.98 to 2.48 Å and 1 S at 2.31 Å. Those two atoms are 2.31 Å apart. Its largest moments, in μB, are 1.76 on V.", "energy_eV": {"HSE06": -2925.48}, "of_which_Kumagai_Oba_correction_eV": 0.284, "nearest_atoms": ["S 0.00 0.00 1.15", "V 0.00 0.00 -1.15", "C 0.00 -1.98 -1.28", "C -1.71 0.98 -1.28", "C 1.72 0.99 -1.28", "Si 0.00 2.01 1.99", "Si 1.74 -1.00 2.00", "Si -1.74 -1.01 1.99", "C 0.00 0.00 -3.63"]}, {"method": "HSE06, with r²SCAN's change to the finer mesh in its energy", "charge": 0, "stable_for_fermi_levels_eV": [2.8, 3.14], "net_spin_μB": 3, "structure": "One V lies 0.57 Å from a 4-fold site of Si, with 4 C at 2.02 to 2.49 Å and 1 S at 2.30 Å. One S lies on a 4-fold site of C, with 3 Si at 2.17 Å and 1 V at 2.30 Å. Those two atoms are 2.30 Å apart. Its largest moments, in μB, are 2.26 on V.", "energy_eV": {"HSE06": -2922.683}, "of_which_Kumagai_Oba_correction_eV": 0, "nearest_atoms": ["V 0.03 0.01 -1.15", "S -0.03 -0.01 1.15", "C 1.77 1.02 -1.30", "C -0.04 -2.03 -1.28", "C -1.78 0.98 -1.28", "Si 1.71 -1.00 2.00", "Si -0.02 1.99 1.99", "Si -1.76 -1.01 1.99", "C -0.01 -0.01 -3.64"], "next_state_found": {"method": "HSE06, with r²SCAN's change to the finer mesh in its energy", "higher_by_eV": {"HSE06": 0.15}, "net_spin_μB": 3, "structure": "One S lies on a 4-fold site of C, with 3 Si at 2.15 to 2.16 Å and 1 V at 2.28 Å. One V lies 0.42 Å from a 4-fold site of Si, with 3 C at 2.00 Å and 1 S at 2.28 Å. Those two atoms are 2.28 Å apart. Its largest moments, in μB, are 2.24 on V and 0.10 on S."}}, {"method": "HSE06, with r²SCAN's change to the finer mesh in its energy", "charge": -1, "stable_for_fermi_levels_eV": null, "net_spin_μB": 2, "structure": "One S lies on a 4-fold site of C, with 3 Si at 2.14 to 2.26 Å and 1 V at 2.29 Å. One V lies 0.37 Å from a 4-fold site of Si, with 3 C at 2.00 to 2.01 Å and 1 S at 2.29 Å. Those two atoms are 2.29 Å apart. Its largest moments, in μB, are 2.25 on V and -0.20 on Si.", "energy_eV": {"HSE06": -2919.199}, "of_which_Kumagai_Oba_correction_eV": 0.006}], "search": {"charges_tried": [-1, 0, 1, 2, 3, 4, 5], "r2SCAN_relaxations_in_the_small_cell": 325, "r2SCAN_relaxations_in_the_main_cell": 28, "HSE06_relaxations": 12}, "host_crystal": {"lattice": "relaxed in r²SCAN", "primitive_cell_Å": ["3.0775 0.0000 0.0000", "-1.5388 2.6652 0.0000", "0.0000 0.0000 10.0765"], "atoms_Å": ["Si 0.0000 0.0000 10.0762", "Si 0.0000 0.0000 5.0380", "Si 0.0000 1.7768 2.5194", "Si 1.5388 0.8884 7.5577", "C 0.0000 0.0000 1.8885", "C 0.0000 0.0000 6.9268", "C 0.0000 1.7768 4.4143", "C 1.5388 0.8884 9.4526"], "static_permittivity_in_r2SCAN_xx_yy_zz": [9.7, 9.7, 10.4], "supercells": {"small": {"atoms": 96, "nearest_image_Å": 10.7}, "main": {"atoms": 160, "nearest_image_Å": 12.3, "matrix": [[0, 4, 0], [2, -1, -1], [-5, -2, 0]], "k_point": [0.188, 0.145, 0.25]}, "large": {"atoms": 320, "nearest_image_Å": 15.9}}}, "run_times": ["search of many r²SCAN relaxations, four at a time, in the small cell, 11 runs (96 atoms): 532 to 1,695 s each on 16 vCPUs (AMD EPYC).", "r²SCAN relaxation, in the main cell, 32 runs: 28 to 269 s each on 8 vCPUs (AMD EPYC, Intel Xeon).", "HSE06 band edges, in the primitive cell (8 atoms): 8 s on 32 vCPUs (AMD EPYC).", "r²SCAN band edges, in the primitive cell, 2 runs (8 atoms): 6 to 10 s each on 32 vCPUs (AMD EPYC).", "HSE06 relaxation, in the main cell, 13 runs: 5 to 18 s each on one H100.", "r²SCAN single point, in the main cell on 2×2×2 k-points, 20 runs: 31 to 133 s each on 16 vCPUs (AMD EPYC).", "r²SCAN single point, in the main cell, 8 runs: 22 to 56 s each on 8 vCPUs (AMD EPYC).", "r²SCAN relaxation, in the large cell: 31 s on 32 vCPUs (AMD EPYC).", "r²SCAN relaxation, in the large cell, 4 runs: 5 to 8 s each on one H100."]}